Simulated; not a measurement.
{"formula": "WCr2B4", "space_group": "Immm", "property": "Bader charges", "method": {"name": "r²SCAN, with Bader's analysis of the density", "program": "our DFT code", "known_error": "In our tests on over 100 crystals, our DFT code's and VASP's mean charges of an element differed by 0.01 e in the median, and by about 0.3 e at most, in perchlorates, where our DFT code's match a calculation with all the electrons."}, "notes": ["Sites are numbered by element in the order of the structure's list, and are given only where an element's atoms differ by 0.05 e or more.", "A Bader charge is not an oxidation state: in a salt it's usually smaller, and in an alloy it also counts how the atoms share the space.", "Our own script averages the atoms' charges, and gives any maximum of the density on a bond between two like atoms of a non-metal or metalloid to those atoms.", "Electrons between the atoms, as in an electride, count as an atom's unless the density has a maximum there.", "The values leave out spin–orbit coupling.", "The remaining notes are on the crystal's structure and ground state.", "r²SCAN puts the magnetic metals Cr, Fe and Co too low in energy beside many of their compounds, so one that has been made can seem unstable, most of all where that element is among its competing phases.", "r²SCAN can give a metal moments that are too large, or that the real one lacks, and can choose the wrong order."], "structure": {"cell": {"a": 2.975, "b": 3.15, "c": 13.035}, "sites": [["W", "2a", 0, 0, 0], ["Cr", "4j", 0.5, 0, 0.1856], ["B", "4i", 0, 0, 0.4292], ["B", "4j", 0.5, 0, 0.3555]], "relaxed_in": "r²SCAN", "starting_structure": "a calculated one from the Alexandria database"}, "values": {"mean_charges_e": {"W": 1.18, "Cr": 0.91, "B": -0.75}, "charges_of_unlike_sites_e": {"B1": -0.79, "B2": -0.71}, "mean_basin_volumes_Å3": {"W": 11.6, "Cr": 9.0, "B": 7.9}}, "ground_state": {"method": "r²SCAN", "program": "our DFT code", "energy_above_hull_meV_per_atom": 41, "magnetic_order": "antiferromagnetic"}, "run_times": {"this_property": ["Our DFT code, r²SCAN single point with Bader charges (14 atoms, 800 k-points, spin-polarised): 54 s on 16 vCPUs (AMD EPYC)."]}}